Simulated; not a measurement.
{"material": "amorphous SiO₂/largely crystalline HfO₂ with an oxide layer of Sn, at 3.6×10¹⁴ cations/cm²", "family": "thinner and thicker dipole layers between amorphous silica and largely crystalline hafnia", "design": {"dopant": "Sn", "codopant": null, "share": 50, "cations": 4}, "added_cations_1e14_per_cm2": {"Sn": 3.63}, "method": "Learned potentials made this structure. NEP89 quenched the two films, and PET-MAD relaxed them, and then, with every mass set to 25 u, melted the middle of the stack at 5000 K, held it at 3200 K for 4.5 ps, cooled it to 1400 K in 9 ps and then to 100 K, and relaxed it. r²SCAN at 500 eV (PAW, Γ point, dipole correction) then relaxed it for up to 12 steps, towards 0.12 eV/Å. Atoms tagged 0 stayed where the potentials put them, and those tagged 2 moved as one body. The undoped stacks' and crystalline oxides' values were calculated beforehand in the DFT code, with the same PAW files. A threshold shift is the vacuum step of a blank, which is the same stack with a layer of HfO₂, less this stack's. The blank's layer has as many cations as this one. What HSE06 adds to the blank is taken from a blank with eight. No cell was tested for whether bonds still join the silica to the hafnia.", "check_against_measurements": "At this dose the method failed its check. With La, Al and Y, mean shifts from the blank were 0.165 V off, where predicting no shift gives 0.166, though the three came out in the measured order. From the stack with no layer, which wasn't the check's zero, they were 0.05 V off. The measured values were interpolated or scaled from other doses, and the other elements and quantities are unchecked at this one. No measured shift was compared for Sn.", "limits": "There is no silicon channel, gate metal or fixed charge, and the layer was put at the interface by hand. The potentials have no explicit long-range electrostatics. PET-MAD's energies favour large dipoles more than r²SCAN's do, so it probably exaggerates differences between layers. The slab's free faces can set its gap. The melt's height is fixed by an assumed volume for each oxide, which the added thickness mostly repeats.", "note": "This is one small glass. Its step scatters from glass to glass by 0.6 to 1.2 V, depending on the layer, so only the mean of many is a prediction. A state's shares are as the DFT code divides it among the atoms, and another division would give other shares.", "zero_of_the_shifts": "The blank only adds HfO₂ to HfO₂, which should shift nothing, yet its vacuum step lies 0.21 ± 0.05 V from that of the stack with no layer, for an unknown cause. So the zero of these shifts is unsure by about that much, and those from the blank were mostly more negative than the measured ones. This layer's mean shift is negative from the blank and positive from the stack with no layer, so the calculation doesn't show which way it moves a threshold.", "threshold_shift_of_all_cells_V": {"mean": -0.082, "standard_error": 0.066, "cells": 118, "mean_from_the_stack_with_no_layer": 0.111}, "r2SCAN": {"vacuum_step_hafnia_less_silica_eV": -2.005, "slab_gap_eV": 1.424, "highest_filled_state_shares": {"O": 0.95, "Si": 0.0, "Hf": 0.05, "Sn": 0.0}, "lowest_empty_state_shares": {"O": 0.5, "Si": 0.0, "Hf": 0.05, "Sn": 0.45}, "threshold_shift_V": -0.312, "largest_force_left_eV_per_angstrom": 0.104, "dopants": {"Sn": {"effective_coordination_number": 5.37, "oxygen_bond_angstrom": 2.048, "share_of_its_oxygens_on_Si": 0.19, "share_of_its_oxygens_on_Hf": 0.95}}, "Si_O_Si_bridges": 43, "oxygens_on_one_Si": 10, "O_O_bonds": 0}, "structure_from_the_learned_potentials": {"cell_angstrom": [10.5, 10.5, 28.0], "elements": "O O Si O Si O O O O O Si Si O O O O O O O Si O O Si O O O O O Si O O O O Si O Si O Si O O Si O O O Si O O O Si O Si Si Si Si Si O O O O O O O O O Si Si Si Si O Si O Si Hf O O O Hf Hf O O O O O O Hf Hf O O O O O O O O O O O O O O O Hf Hf O O Hf Hf O O Hf Hf O O O Hf O O Hf Hf Hf O Hf O O O O O Hf O O Hf Hf O Hf O O O O Hf Hf O O Hf Hf Sn Sn Sn O Sn O O O O O O O", "tags": "000100110111100000111011001101010000010101100100101111111100111110000000112212212121222121111221222222112111122221221122112121122211211112121112111111111111", "positions_angstrom": [[3.497, 2.172, 6.355], [4.709, 10.22, 8.682], [0.591, 2.062, 8.717], [7.448, 2.576, 9.09], [2.102, 1.363, 6.365], [1.678, 7.81, 5.257], [1.048, 2.126, 10.231], [9.389, 5.675, 13.172], [9.574, 1.588, 8.373], [8.69, 0.959, 10.715], [6.099, 3.372, 9.305], [9.8, 4.896, 11.824], [5.922, 3.503, 10.914], [1.025, 2.388, 5.699], [9.637, 4.157, 6.448], [4.038, 8.484, 5.909], [7.383, 0.137, 8.324], [5.687, 0.768, 6.515], [6.422, 9.726, 10.801], [4.858, 6.386, 12.262], [9.766, 5.913, 10.522], [10.448, 8.305, 8.99], [4.91, 10.031, 10.301], [0.829, 4.261, 11.872], [1.365, 6.654, 7.637], [8.922, 6.267, 8.068], [8.024, 7.796, 10.103], [2.178, 7.464, 9.888], [2.509, 8.99, 6.015], [0.123, 1.762, 12.52], [2.26, 10.498, 5.49], [4.293, 0.835, 10.988], [4.19, 7.248, 8.285], [8.236, 1.189, 9.192], [9.948, 6.637, 5.722], [6.011, 10.142, 7.656], [7.526, 5.428, 6.028], [3.78, 7.33, 9.861], [5.747, 3.474, 6.429], [4.139, 8.68, 10.662], [4.978, 2.168, 6.969], [2.71, 4.522, 15.999], [2.666, 2.421, 12.3], [4.911, 2.234, 8.612], [9.001, 5.64, 6.576], [3.583, 6.706, 13.168], [5.216, 6.1, 6.389], [1.629, 1.094, 7.913], [1.2, 2.689, 11.735], [0.963, 3.523, 8.076], [6.363, 7.772, 15.839], [9.323, 7.074, 9.44], [5.968, 3.56, 12.581], [3.868, 1.353, 12.463], [7.237, 8.423, 11.41], [6.146, 7.397, 12.083], [4.364, 6.104, 10.704], [4.989, 7.928, 18.879], [6.573, 4.87, 8.482], [2.074, 9.091, 7.567], [8.291, 1.106, 13.207], [5.076, 2.258, 13.091], [8.909, 3.477, 11.621], [6.079, 9.188, 16.635], [9.072, 1.869, 12.029], [6.244, 4.941, 6.875], [4.938, 7.596, 6.917], [1.471, 7.997, 8.563], [6.199, 8.6, 7.189], [1.042, 6.544, 6.038], [1.518, 5.007, 5.755], [0.704, 3.779, 6.474], [4.339, 9.746, 14.989], [9.559, 4.941, 16.225], [6.294, 6.635, 20.928], [9.794, 4.112, 20.738], [6.587, 2.369, 18.48], [8.044, 5.52, 21.22], [8.039, 9.399, 22.674], [7.687, 0.405, 19.003], [6.294, 4.11, 20.736], [1.031, 7.645, 19.463], [2.793, 6.634, 20.93], [10.182, 8.742, 14.72], [4.543, 5.52, 21.22], [1.042, 0.272, 21.206], [8.046, 6.96, 22.74], [7.146, 3.347, 13.656], [9.792, 1.391, 20.92], [3.563, 0.103, 13.387], [8.337, 5.621, 19.07], [1.106, 6.218, 14.675], [3.476, 2.725, 18.22], [4.541, 9.4, 22.678], [4.543, 6.959, 22.743], [8.623, 0.723, 15.712], [6.29, 9.363, 20.724], [4.541, 4.146, 22.689], [9.793, 6.637, 20.918], [4.541, 1.704, 22.735], [9.794, 9.366, 20.722], [6.294, 8.109, 22.311], [2.834, 4.559, 18.07], [4.73, 0.356, 19.008], [2.793, 9.36, 20.724], [10.028, 1.118, 17.73], [9.75, 4.38, 18.162], [8.64, 2.677, 18.328], [6.311, 1.908, 16.657], [1.042, 5.52, 21.219], [9.794, 8.108, 22.305], [1.044, 4.146, 22.691], [1.042, 1.703, 22.737], [1.044, 5.023, 18.944], [2.793, 8.109, 22.311], [2.792, 1.387, 20.919], [9.885, 9.601, 17.755], [6.316, 6.151, 18.566], [9.793, 2.853, 22.318], [6.293, 2.852, 22.316], [6.412, 6.409, 16.66], [2.991, 6.558, 15.112], [8.042, 4.146, 22.692], [1.013, 0.825, 19.082], [2.791, 4.11, 20.735], [2.555, 8.565, 15.241], [2.945, 6.623, 17.243], [4.541, 0.271, 21.204], [1.038, 6.959, 22.74], [6.292, 1.387, 20.922], [2.946, 7.737, 18.876], [2.85, 0.866, 17.929], [8.042, 1.704, 22.739], [6.998, 1.684, 14.833], [0.52, 2.969, 17.307], [5.39, 5.006, 12.898], [1.082, 0.622, 16.445], [1.042, 9.398, 22.677], [9.708, 6.577, 14.993], [8.043, 0.274, 21.205], [7.794, 7.856, 15.056], [4.327, 5.537, 19.136], [9.708, 7.916, 18.782], [2.793, 2.853, 22.314], [8.453, 9.705, 14.27], [6.274, 9.47, 18.616], [0.911, 3.633, 15.288], [2.431, 9.283, 17.807], [0.921, 9.109, 16.322], [10.37, 7.318, 16.947], [3.829, 0.587, 16.24], [6.305, 4.204, 18.097], [6.286, 10.376, 14.339], [4.989, 7.719, 14.985], [8.33, 8.858, 12.484], [7.635, 7.963, 18.745]]}, "structure_after_r2SCAN": {"cell_angstrom": [10.5, 10.5, 28.0], "elements": "O O Si O Si O O O O O Si Si O O O O O O O Si O O Si O O O O O Si O O O O Si O Si O Si O O Si O O O Si O O O Si O Si Si Si Si Si O O O O O O O O O Si Si Si Si O Si O Si Hf O O O Hf Hf O O O O O O Hf Hf O O O O O O O O O O O O O O O Hf Hf O O Hf Hf O O Hf Hf O O O Hf O O Hf Hf Hf O Hf O O O O O Hf O O Hf Hf O Hf O O O O Hf Hf O O Hf Hf Sn Sn Sn O Sn O O O O O O O", "tags": "000100110111100000111011001101010000010101100100101111111100111110000000112212212121222121111221222222112111122221221122112121122211211112121112111111111111", "positions_angstrom": [[3.497, 2.172, 6.355], [4.709, 10.22, 8.682], [0.591, 2.062, 8.717], [7.429, 2.564, 9.177], [2.102, 1.363, 6.365], [1.678, 7.81, 5.257], [1.011, 2.176, 10.249], [9.317, 5.731, 13.094], [9.574, 1.588, 8.373], [8.77, 0.957, 10.701], [6.081, 3.386, 9.287], [9.796, 4.946, 11.759], [5.868, 3.598, 10.894], [1.025, 2.388, 5.699], [9.637, 4.157, 6.448], [4.038, 8.484, 5.909], [7.383, 0.137, 8.324], [5.687, 0.768, 6.515], [6.427, 9.749, 10.783], [4.828, 6.435, 12.167], [9.815, 5.956, 10.489], [10.448, 8.305, 8.99], [4.912, 10.051, 10.287], [0.822, 4.324, 11.958], [1.365, 6.654, 7.637], [8.922, 6.267, 8.068], [8.006, 7.784, 10.053], [2.176, 7.486, 9.896], [2.509, 8.99, 6.015], [0.132, 1.872, 12.574], [2.26, 10.498, 5.49], [4.362, 0.908, 10.942], [4.19, 7.248, 8.285], [8.236, 1.189, 9.192], [9.948, 6.637, 5.722], [6.011, 10.142, 7.656], [7.526, 5.428, 6.028], [3.772, 7.358, 9.839], [5.747, 3.474, 6.429], [4.142, 8.7, 10.664], [4.978, 2.168, 6.969], [2.683, 4.556, 15.773], [2.705, 2.541, 12.241], [4.911, 2.234, 8.612], [9.001, 5.64, 6.576], [3.481, 6.812, 12.958], [5.216, 6.1, 6.389], [1.629, 1.094, 7.913], [1.21, 2.758, 11.728], [0.963, 3.523, 8.076], [6.27, 7.85, 15.628], [9.33, 7.099, 9.4], [5.917, 3.671, 12.531], [3.879, 1.441, 12.378], [7.228, 8.424, 11.336], [6.157, 7.394, 12.041], [4.393, 6.108, 10.623], [4.979, 8.02, 18.648], [6.573, 4.87, 8.482], [2.074, 9.091, 7.567], [8.257, 1.227, 13.126], [5.093, 2.318, 13.081], [8.933, 3.528, 11.535], [5.929, 9.254, 16.401], [9.11, 1.935, 11.958], [6.244, 4.941, 6.875], [4.938, 7.596, 6.917], [1.471, 7.997, 8.563], [6.199, 8.6, 7.189], [1.042, 6.544, 6.038], [1.518, 5.007, 5.755], [0.704, 3.779, 6.474], [4.297, 9.845, 14.814], [9.495, 5.12, 16.04], [6.304, 6.779, 20.652], [9.804, 4.256, 20.462], [6.516, 2.449, 18.311], [8.054, 5.663, 20.944], [8.05, 9.542, 22.398], [7.666, 0.507, 18.706], [6.304, 4.254, 20.46], [1.036, 7.594, 19.155], [2.804, 6.778, 20.653], [10.127, 8.858, 14.488], [4.554, 5.664, 20.944], [1.052, 0.416, 20.93], [8.057, 7.104, 22.464], [7.133, 3.506, 13.573], [9.803, 1.535, 20.644], [3.494, 0.174, 13.241], [8.418, 5.823, 18.787], [1.03, 6.16, 14.52], [3.547, 2.833, 17.952], [4.551, 9.543, 22.402], [4.554, 7.103, 22.467], [8.543, 0.786, 15.606], [6.301, 9.507, 20.448], [4.552, 4.29, 22.413], [9.804, 6.781, 20.642], [4.552, 1.848, 22.458], [9.804, 9.51, 20.446], [6.305, 8.253, 22.034], [2.926, 4.653, 17.956], [4.719, 0.494, 18.744], [2.804, 9.504, 20.448], [9.88, 1.152, 17.38], [9.664, 4.386, 18.137], [8.636, 2.709, 18.215], [6.257, 2.0, 16.485], [1.053, 5.664, 20.943], [9.804, 8.251, 22.029], [1.054, 4.29, 22.415], [1.053, 1.847, 22.46], [1.045, 4.956, 18.621], [2.804, 8.253, 22.035], [2.803, 1.53, 20.642], [9.897, 9.674, 17.575], [6.348, 6.256, 18.306], [9.804, 2.997, 22.042], [6.303, 2.996, 22.04], [6.325, 6.463, 16.392], [3.022, 6.694, 14.894], [8.052, 4.289, 22.416], [0.978, 1.041, 18.76], [2.802, 4.254, 20.459], [2.484, 8.607, 15.004], [2.98, 6.676, 17.022], [4.552, 0.414, 20.928], [1.049, 7.102, 22.464], [6.303, 1.531, 20.646], [2.943, 7.899, 18.626], [2.804, 0.995, 17.691], [8.053, 1.848, 22.462], [6.878, 1.812, 14.655], [0.303, 3.059, 16.805], [5.248, 5.066, 12.919], [1.011, 0.704, 16.159], [1.052, 9.542, 22.4], [9.533, 6.834, 14.772], [8.053, 0.417, 20.929], [7.735, 7.996, 14.925], [4.42, 5.605, 18.889], [9.692, 7.978, 18.556], [2.803, 2.996, 22.038], [8.371, 9.86, 14.099], [6.245, 9.581, 18.36], [0.768, 4.351, 15.397], [2.42, 9.411, 17.55], [0.885, 9.218, 16.09], [10.363, 7.438, 16.661], [3.766, 0.722, 15.994], [6.468, 4.303, 17.881], [6.239, 10.457, 14.152], [4.934, 7.778, 14.726], [8.336, 8.87, 12.403], [7.612, 8.077, 18.406]]}, "run_times": ["melt and quench of 2 cells with the learned potential PET-MAD, 64 runs (156 atoms): 2,024 to 5,084 s each on 4 vCPUs (AMD EPYC, Intel Xeon).", "r²SCAN relaxation, 128 runs (156 atoms): 91 to 918 s each on 16 vCPUs (AMD EPYC, Intel Xeon).", "HSE06 single point, 4 runs (156 atoms): 401 to 711 s each on 16 vCPUs (AMD EPYC, Intel Xeon)."]}